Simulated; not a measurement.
{"formula": "CaGa2O4", "space_group": "P2_1/c", "property": "point defect", "of": {"defect": "O vacancy", "site": ["O", "4e", 0.029, 0.5285, 0.825]}, "method": {"name": "DD-RSH-CAM supercell at one k-point, with the atoms held where r²SCAN left them after a search in PBEsol, and corrected for its size", "program": "VASP 6.6.1, with our DFT code for the band gap and the permittivities, and pydefect 0.10.1 for the correction", "known_error": "Seven anion vacancies' levels were 0.2 eV from measured ones on average."}, "notes": ["Only the nearest neighbours are listed, so longer bonds may be left out.", "In our tests on nine oxides of Zn, Cd or main-group metals, DD-RSH-CAM's gap was always wider than the measured one, by 0.7 eV on average. So this gap may be too wide, and levels may lie nearer one edge or both than is given.", "The remaining notes are on the crystal's structure and ground state.", "The gap in r²SCAN is typically 20 to 30% too narrow, by our tests."], "caution": "Some of these results are doubtful; see the notes after them.", "structure": {"cell": {"a": 7.967, "b": 8.807, "c": 10.588, "beta": 94.86}, "sites": [["Ca", "4e", -0.0009, 0.2127, 0.1297], ["Ca", "4e", 0.4615, 0.236, 0.1468], ["Ga", "4e", 0.1749, 0.554, 0.1392], ["Ga", "4e", 0.2356, 0.059, 0.3698], ["Ga", "4e", 0.2898, 0.6096, 0.6177], ["Ga", "4e", 0.3011, 0.0951, 0.8907], ["O", "4e", 0.029, 0.5285, 0.825], ["O", "4e", 0.1362, 0.7426, 0.0702], ["O", "4e", 0.2085, 0.0703, 0.044], ["O", "4e", 0.2317, 0.2454, 0.2856], ["O", "4e", 0.2753, 0.0848, 0.5411], ["O", "4e", 0.2752, 0.587, 0.303], ["O", "4e", 0.3723, 0.5633, 0.7819], ["O", "4e", 0.4871, 0.6639, 0.5525]], "relaxed_in": "r²SCAN", "starting_structure": "a measured one from the Crystallography Open Database"}, "values": {"host_band_gap_eV": 6.8, "stable_charges": [2, 0], "further_charges_may_be_stable": true, "transition_levels": [{"charges": "+2/0", "above_valence_band_eV": 4.13, "below_conduction_band_eV": 2.67}]}, "ground_state": {"method": "r²SCAN", "program": "our DFT code", "energy_above_hull_meV_per_atom": 1, "magnetic_order": "none"}, "notes_on_the_results": {"notes": ["Charges from +2 to 0 were calculated, in a supercell of 112 atoms whose images lie 11.9 Å apart. There, at one mean-value k-point, away from Γ, VASP relaxed ten defect structures with PBEsol, and then, with r²SCAN, the best at each charge that the defect held. A relaxation stops, often at its first step in the second functional, once it is predicted to gain under 4 meV more in the first or 8 meV in the second, and that gain is counted. One that runs out of steps may have up to 50 meV left. The size correction (after Kumagai and Oba) uses a static permittivity of 9.2 to 11.5 by axis. Of three sites it is on the one that is lowest at a charge of +2, by 0.39 and 1.08 eV in PBEsol. Its other charges were started only there, and on another site its levels may differ. Of the eight sites that O has, only three were calculated.", "VASP then ran DD-RSH-CAM on three of the defect's structures and on the perfect cell, with the atoms held. Those are the states that were stable in r²SCAN or might become so, and the hybrid hasn't tested any other charge. The valence-band top is the perfect cell's highest level, moved by r²SCAN's step from its k-point to the true top, and the gap of 6.8 eV is DD-RSH-CAM's by our DFT code. DD-RSH-CAM's share of exact exchange falls from 100% at short range to 31% at long range, which is the inverse of the crystal's electronic permittivity, and is half way between at 0.4 Å.", "As the Fermi level rises through the gap, the defect's charge goes from +2 to 0. (+2/0) lies 4.13 eV above the valence-band top and 2.67 eV below the conduction-band bottom. It takes more than one electron at once (negative U), and there the charge +1 lies 0.39 eV higher. No negative state was found to be stable in the gap.", "Counting from the valence-band top, the study from r²SCAN's energies, in HSE06's gap of 4.9 eV, has (+2/0) at 2.71 eV. That puts (+2/0) 2.17 eV below HSE06's conduction-band bottom.", "At a charge of +2, one Ga atom nearby moves 1.2 Å away from the site, and then has 4 O at 1.81 to 2.03 Å, while one other Ga atom moves 0.9 Å away from the site. At a charge of 0, its 2 nearest Ga (at first 1.85 Å away) move about 0.35 Å inwards.", "At a charge of 0, DD-RSH-CAM leaves a force of 1.1 eV/Å, net of any in the perfect cell, on an atom, so that state might gain up to some tenths of an eV by relaxing.", "No run was made at a negative charge, since the search stops where PBEsol shows no level of the defect's own for more electrons, so such a state isn't ruled out.", "Another form of this crystal is 3 meV per atom lower, so this one may be unstable to a distortion that this supercell can't hold."]}, "run_times": {"this_property": ["Our DFT code, r²SCAN DFPT permittivity and Born charges with their ground state (56 atoms, 18 k-points, further k-points of its own for the field's response): 92 s on 16 vCPUs (AMD EPYC).", "Our DFT code, RPA@r²SCAN dielectric matrix at one q-point with its ground state (56 atoms, 1 k-point, 3,088 empty bands, 100 eV screening cutoff): 3.1 min on 16 vCPUs (AMD EPYC).", "Our DFT code, DD-RSH-CAM single point (56 atoms, 8 k-points): 4.3 min on 32 vCPUs (AMD EPYC).", "Our DFT code, r²SCAN single point (56 atoms, 18 k-points): 14 s on 16 vCPUs (AMD EPYC).", "Our DFT code, HSE06 single point (56 atoms, 8 k-points): 2.6 min on 32 vCPUs (AMD EPYC).", "Our DFT code, r²SCAN single point with band energies (56 atoms, 36 k-points, bands at 4 k-points): 22 s on 16 vCPUs (AMD EPYC).", "Our DFT code, r²SCAN DFPT Γ-point phonons, permittivity and Born charges with their ground state (56 atoms, 18 k-points, further k-points of its own for the field's response): 12 min on 16 vCPUs (AMD EPYC).", "pydefect, finite-size charge corrections, 10 runs: 2 to 3 s each on 4 vCPUs, summing to 26 s.", "Its runs, timed or not, include those on the perfect crystal, and the semilocal search for the defect's structures."]}}